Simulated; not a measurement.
{"formula": "Ca2IrPd3Sn4", "space_group": "P-4m2", "property": "Mössbauer parameters", "of": {"nucleus": "119Sn"}, "method": {"name": "r²SCAN", "program": "dft", "known_error": "In our tests its isomer shifts missed 27 measured ones by 0.12 mm/s on average, and its splittings were typically a quarter off, and too large for tin(II)."}, "notes": ["The parameters are for atoms at rest. Velocities are for the γ ray of 23.87 keV. The splitting has the sign of eQVzz, for the excited level's tabulated quadrupole moment Q of −132 mb (Stone, IAEA, INDC(NDS)-0833, 2021). A site's number counts its element's sites in the structure's order.", "The isomer shift is against CaSnO₃ or SnO₂, from the density at the nucleus by a straight line that is fitted to the measured shifts of 27 sites. How well it ranks similar crystals hasn't been tested.", "Spin–orbit coupling is left out, which can move the gradients at and beside Ir and Sn. In our tests it moved some heavy elements' by next to nothing, and Bi's in Bi₂Se₃ by over half."], "values": {"sites": {"Sn1": {"isomer_shift_mm_per_s": 1.79, "quadrupole_splitting_mm_per_s": 1.09, "Vzz_1e21_V_per_m2": -13.1, "asymmetry": 0, "Vzz_axis": "along c"}, "Sn2": {"isomer_shift_mm_per_s": 1.79, "quadrupole_splitting_mm_per_s": 1.12, "Vzz_1e21_V_per_m2": -13.5, "asymmetry": 0, "Vzz_axis": "along c"}, "Sn3": {"isomer_shift_mm_per_s": 1.68, "quadrupole_splitting_mm_per_s": -0.79, "Vzz_1e21_V_per_m2": 9.14, "asymmetry": 0.52, "Vzz_axis": "at right angles to c"}}, "mean_isomer_shift_mm_per_s": 1.74}, "structure": {"cell": {"a": 4.392, "c": 11.335}, "sites": [["Ca", "2g", 0, 0.5, 0.2456], ["Ir", "1a", 0, 0, 0], ["Pd", "1b", 0.5, 0.5, 0], ["Pd", "2g", 0, 0.5, 0.6406], ["Sn", "1c", 0.5, 0.5, 0.5], ["Sn", "1d", 0, 0, 0.5], ["Sn", "2g", 0, 0.5, 0.8707]], "relaxed_in": "r²SCAN", "starting_structure": "a calculated one from the Alexandria database"}, "ground_state": {"method": "r²SCAN", "program": "dft", "energy_above_hull_meV_per_atom": 36, "magnetic_order": "none"}, "notes_on_the_results": {"notes": ["By Löwdin's projections, Sn1's valence shell holds 1.38 s and 2.83 p electrons, of which the p orbital along the axis of Vzz holds 1.13 electrons, and the two across it 0.85 each on average; Sn2's valence shell holds 1.38 s and 2.83 p electrons, of which the p orbital along the axis of Vzz holds 1.13 electrons, and the two across it 0.85 each on average; Sn3's valence shell holds 1.41 s and 2.93 p electrons, of which the p orbital along the axis of Vzz holds 0.95 electrons, and the two across it 0.99 each on average. These counts move charge from anions to cations, so they compare only between sites with like neighbours, and to about 0.03 electron. In our tests such counts followed large changes of a gradient, but not always those of about 10%. In a few test crystals an s electron was worth about +3.6 mm/s of shift, and a p electron −0.4."]}, "run_times": {"this_property": ["r²SCAN single point with electric field gradients (10 atoms, 1,690 k-points): 27 s on 16 vCPUs (AMD EPYC).", "r²SCAN single point with electric field gradients (10 atoms, 800 k-points): 52 s on 4 vCPUs (AMD EPYC).", "r²SCAN single point (10 atoms, 384 k-points): 41 s on 4 vCPUs (AMD EPYC).", "Together these used 13 vCPU-minutes."]}}